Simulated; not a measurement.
{"formula": "ScAsO4", "space_group": "I4_1/amd", "property": "band gap under pressure", "method": {"name": "r²SCAN, from cells of slightly less and more volume with the shape and atoms relaxed, at 0 K", "program": "dft", "known_error": "In our tests of r²SCAN on nine mostly stiff crystals without moments, the gap's dE/d ln V was on average 1.0 eV from the measured one and its dE/dP 7 meV per GPa, though a soft crystal's error per GPa can be many times that."}, "notes": ["The remaining notes are on the crystal's structure and ground state.", "The gap in r²SCAN is typically 20 to 30% too narrow, by our tests."], "values": {"gap_slope_with_pressure_meV_per_GPa": 34.1, "gap_slope_with_log_volume_eV": -5.38, "least_direct_gap_slope_with_log_volume_eV": -5.38, "hydrostatic_bulk_modulus_GPa": 158}, "structure": {"origin_choice": 2, "cell": {"a": 6.726, "c": 6.119}, "sites": [["Sc", "4a", 0, 0.75, 0.125], ["As", "4b", 0, 0.25, 0.375], ["O", "16h", 0, 0.0632, 0.1917]], "relaxed_in": "r²SCAN", "starting_structure": "a calculated one from the Materials Project"}, "ground_state": {"method": "r²SCAN", "program": "dft", "energy_above_hull_meV_per_atom": 0, "band_gap_eV": 4.7, "magnetic_order": "none"}, "notes_on_the_results": {"notes": ["With 2% less and more volume (steps of 0.02 in ln V), and the shape and atoms relaxed, the pressure changes by +3.35 and −2.97 GPa, which is a bulk modulus of 158 GPa. Each 1% of volume changes a by 0.42% and c by 0.16%.", "The r²SCAN gap changes by +110 meV when squeezed and by −105 meV when stretched, so dE/d ln V is −5.38 eV and dE/dP is 34.1 meV per GPa.", "The gap stays direct, so the least direct gap has nearly the same slope."]}, "run_times": {"this_property": ["r²SCAN relaxation in a fixed cell, 5 runs (12 atoms, 256 k-points): from 9 s (3 steps) to 15 s (5 steps) on 16 vCPUs, summing to 54 s.", "r²SCAN single point with band energies, 3 runs (12 atoms, 4×4×4 k-mesh, bands at 38 k-points): 4 to 9 s each on 4 vCPUs, summing to 19 s.", "Together these used 16 vCPU-minutes."]}}